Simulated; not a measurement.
{"molecule": "CoI2", "what": "How cobalt diiodide ionises, takes up an electron and breaks into ions, in the gas", "formula": "CoI2", "about": "Each species is calculated as one molecule in vacuum, in its lowest form found. Molecules are chosen to fill series, and some have never been made.", "series": ["The ions of MI2, in the gas", "The ions of CoX2, in the gas", "The ions of CoIₙ, in the gas", "Ions by the loss of I from MI2, in the gas", "Ions by the loss of X from CoX2, in the gas", "Ions by the loss of I from CoIₙ, in the gas"], "method": {"program": "PySCF 2.15.1, with density fitting. Our own code converges most of its orbitals, by direct minimisation, moves the atoms, and does some of its sums in a faster order.", "structures": "Relaxed in ωB97X-D3(BJ) and def2-TZVP (def2-SVP on C and H past 12 atoms), with core potentials beyond Kr, and with diffuse s and p functions for an anion. Differences of its forces gave the harmonic vibrations. Hirshfeld's charges and spins rest on spherical, spin-restricted Hartree–Fock atoms in their ground configurations, with fractional fillings.", "search": "A neutral's shapes, conformers and spins were searched with the learned potential OrbMol-v2, and then with DFT. Each ion was relaxed in its likely spins, first in def2-SVP, from the neutral's structure, from forms that the potential proposed and, with up to 8 atoms, from stretched and bent ones. It's the lowest form that any start reached, even if its bonds changed. Other isomers weren't searched for, and may lie lower.", "energies": "Differences of single points on those structures, with all electrons and scalar relativity (X2C), in x2c-TZVPPall with diffuse s, p and d functions (on H, x2c-TZVPall with a diffuse s). Each electronic state is the lowest found in ωB97X-D3(BJ), and the other methods start from it. Open shells are unrestricted, and so is a singlet where that was found to lower it. The main method is ωB97M-V, whose VV10 term is added after convergence, and B2GP-PLYP is a double hybrid. Each species has the spin that is lowest in ωB97M-V, unless all three other functionals put another lower. PBE0, and r²SCAN more so, tend to spread a hole or an extra electron too widely, which makes such ions too stable. An anion counts only if it holds its electron, in ωB97M-V and at its own structure, since the energy of one that doesn't depends on the basis.", "CCSD(T)": "On BHandHLYP's determinant of the same state, in x2c-QZVPPall with diffuse s to f functions (on H, x2c-TZVPPall with diffuse s and p). The empty orbitals are cut to the natural ones with fillings over about 10⁻⁴, and MP2 adds the rest. The valence is correlated, with the outer core of groups 1 to 12 and the filled d shell of groups 13 and 14. It isn't extrapolated to a complete basis.", "shared_terms": "Every method's value includes the same spin–orbit shift, from two-component X2C with Boettger's screening, in a split-valence basis, with 30% exact and 70% non-collinear Slater exchange, whose spin part is scaled where a transition metal's spin would otherwise change. In tests that scaling itself lowered a state by up to 0.14 eV (2% of an ionisation energy), and which states had it isn't recorded. The shift can also miss much of a degenerate level's lowering, which matters most in small radicals of heavy metals. Adiabatic values and thresholds are for 0 K, with the same unscaled zero-point energies. Vertical ones have none. An affinity is positive where the anion lies below the neutral.", "neutrals_whose_search_was_refined_in_PBE0-D3(BJ)_in_dft": ["CoI2", "CoI"]}, "checks_against_measurements": ["On 24 measured vertical ionisation energies of transition metals' compounds (d⁰ and d¹⁰ halides and oxides, metallocenes and two carbonyls), ωB97M-V is off by a mean of 0.22 eV (2.3%), which passes the limit of 5% that was set beforehand, as do its trends. It had no case like this one, so this counts as unchecked.", "On 23 measured adiabatic ionisation energies of transition metals' compounds (small oxides, carbonyls, Cp compounds and three monofluorides), ωB97M-V is off by a mean of 0.22 eV (2.9%), which passes the limit of 5% that was set beforehand, as do its trends. It had no case like this one, so this counts as unchecked.", "On 36 measured adiabatic electron affinities of transition metals' compounds (mostly oxides and carbonyls, with only two halides), ωB97M-V is off by a mean of 0.20 eV (9.8%), which passes the limit of 12% that was set beforehand, as do its trends. It had no case like this one, so this counts as unchecked.", "On 14 measured vertical detachment energies (two thirds of them of metal halides' closed-shell anions), ωB97M-V is off by a mean of 0.13 eV (2.7%), but that is too few to judge. It gave no value for 1 more. Its mean signed error is -2.0%, and its largest is 0.22 eV. Its differences between related molecules are 17% off, and 5 of the 5 that are clearly not zero have the right sign. The other methods' mean errors are PBE0-D3(BJ) 11.1% on 14, r²SCAN-D4 15.0% on 14, B2GP-PLYP-D3(BJ) 5.4% on 14, CCSD(T) 1.2% on 14.", "On 16 measured thresholds of dissociative ionisation (of halomethanes, three hydrides and three carbonyls), ωB97M-V is off by a mean of 0.25 eV (2.1%), which passes the limit of 3% that was set beforehand, as do its trends. It had no case like this one, so this counts as unchecked.", "Vertical affinities and the other thresholds have no check of their own."], "check_of_the_search": "120 of these molecules, of up to 25 atoms, were drawn at random and calculated again from other starts, with twice the search. Of 63 main-group ones, 59 kept their ionisation energies and adiabatic affinity within 0.05 eV (about 0.5% of an ionisation energy), and in 1 a value changed by over 0.2 eV or only one search found the ion. Of 57 with a transition metal, 54 kept their ionisation energies and adiabatic affinity within 0.05 eV (about 0.5% of an ionisation energy), and in none a value changed by over 0.2 eV or only one search found the ion.", "check_in_a_second_code": "Psi4 1.11 repeated ωB97M-V's single points for 56 small molecules drawn at random, from its own first guess and with no search for the electronic state. Of 99 adiabatic ionisation energies and affinities, 88 agree within 0.02 eV (about 0.2% of an ionisation energy, or 1% of an affinity), and 9 differ by over 0.1 eV. In 8 of those Psi4's total energies are the higher, as they would be if it stopped in a higher state. The median difference is 0.3 meV. ", "doubts": ["ωB97X-D3(BJ)'s bonds from iodine to heavy atoms are often 1 to 2% shorter than PBE0-D3(BJ)'s, and probably too short and stiff. We estimate that this lowers every method's vertical affinity and detachment energy by about 0.05 eV for each iodine, and by up to 0.3 eV (10 to 17%) in SnI4.", "Some of these results are doubtful; see the notes after them."], "ionisation": {"vertical_ionisation_energy": {"eV": {"ωB97M-V": 9.7, "PBE0-D3(BJ)": 9.26, "r²SCAN-D4": 8.84, "B2GP-PLYP-D3(BJ)": 9.01, "CCSD(T)": 9.45}, "agreement": "They agree on its sign, and span 0.86 eV (9% of ωB97M-V's).", "of_which_eV": {"spin–orbit": -0.16}}, "adiabatic_ionisation_energy": {"eV": {"ωB97M-V": 9.69, "PBE0-D3(BJ)": 9.25, "r²SCAN-D4": 8.83, "B2GP-PLYP-D3(BJ)": 9.0, "CCSD(T)": 9.44}, "agreement": "They agree on its sign, and span 0.86 eV (9% of ωB97M-V's).", "of_which_eV": {"zero-point": -0.01, "spin–orbit": -0.16}}, "the_ion's_relaxation_from_the_neutral's_structure_in_ωB97M-V_eV": 0.0, "the_orbital_that_is_emptied_in_ωB97M-V": {"percent_on": {"Co 3d": 84, "Co 4s": 13}, "rms_radius_Å": 0.9, "without_that_electron_it_is_a": "quintet"}}, "attachment": {"vertical_electron_affinity": {"eV": {"ωB97M-V": 2.86, "PBE0-D3(BJ)": 2.68, "r²SCAN-D4": 2.72, "B2GP-PLYP-D3(BJ)": 3.08, "CCSD(T)": 2.76}, "agreement": "They agree on its sign, and span 0.40 eV (14% of ωB97M-V's).", "of_which_eV": {"spin–orbit": -0.01}}, "adiabatic_electron_affinity": {"eV": {"ωB97M-V": 2.92, "PBE0-D3(BJ)": 2.74, "r²SCAN-D4": 2.75, "B2GP-PLYP-D3(BJ)": 3.14, "CCSD(T)": 2.81}, "agreement": "They agree on its sign, and span 0.40 eV (14% of ωB97M-V's).", "of_which_eV": {"zero-point": 0.0, "spin–orbit": -0.01}}, "anion's_vertical_detachment_energy": {"eV": {"ωB97M-V": 2.96, "PBE0-D3(BJ)": 2.78, "r²SCAN-D4": 2.83, "B2GP-PLYP-D3(BJ)": 3.16, "CCSD(T)": 2.85}, "agreement": "They agree on its sign, and span 0.38 eV (13% of ωB97M-V's).", "of_which_eV": {"spin–orbit": -0.02}}, "the_ion's_relaxation_from_the_neutral's_structure_in_ωB97M-V_eV": -0.06, "the_extra_electron's_orbital_in_the_relaxed_anion_in_ωB97M-V": {"percent_on": {"Co 3d": 94, "I 5p": 5}, "rms_radius_Å": 1.0, "without_that_electron_it_is_a": "quartet"}}, "breaking": {"a_threshold_is": "The least energy that an electron has to bring, for two parts at rest in their lowest forms. An ion can appear later than that, since no barrier or rate of breaking is calculated, and attachment happens only at the molecule's resonances, which aren't calculated either. A negative threshold means that the step gives out energy. To break a bond into neutrals or an ion pair, an electron usually has to excite the molecule first, which can take several eV more than the energy given. Only the breaks that are listed were calculated, and another, such as one within a ligand or the loss of H2 or HX, may need less.", "breaks": [{"parts": [{"species": "CoI", "name": "cobalt monoiodide", "spins": {"CoI": "triplet", "CoI⁺": "quartet", "CoI⁻": "quartet"}, "in_ωB97M-V_eV": {"adiabatic ionisation energy": 8.39, "adiabatic electron affinity": 1.44}}, {"species": "I", "name": "iodine atom", "spins": {"I": "doublet", "I⁺": "triplet", "I⁻": "singlet"}, "in_ωB97M-V_eV": {"adiabatic ionisation energy": 10.32, "adiabatic electron affinity": 2.92}}], "thresholds": [{"bond dissociation energy at 0 K": "CoI2 → CoI + I", "eV": {"ωB97M-V": 2.74, "PBE0-D3(BJ)": 2.99, "r²SCAN-D4": 3.1, "B2GP-PLYP-D3(BJ)": 2.6, "CCSD(T)": 2.99}, "agreement": "They agree on its sign, and span 0.50 eV (18% of ωB97M-V's).", "of_which_eV": {"zero-point": -0.02, "spin–orbit": -0.3}}, {"dissociative ionisation": "e⁻ + CoI2 → CoI⁺ + I + 2 e⁻", "eV": {"ωB97M-V": 11.13, "PBE0-D3(BJ)": 11.12, "r²SCAN-D4": 11.2, "B2GP-PLYP-D3(BJ)": 11.22, "CCSD(T)": 11.25}, "agreement": "They agree on its sign, and span 0.13 eV (1% of ωB97M-V's).", "of_which_eV": {"zero-point": -0.02, "spin–orbit": -0.33}, "dissociation_energy_of_CoI2⁺_into_these_in_ωB97M-V_eV": 1.44}, {"dissociative ionisation": "e⁻ + CoI2 → CoI + I⁺ + 2 e⁻", "eV": {"ωB97M-V": 13.07, "PBE0-D3(BJ)": 13.36, "r²SCAN-D4": 13.49, "B2GP-PLYP-D3(BJ)": 12.87, "CCSD(T)": 13.25}, "agreement": "They agree on its sign, and span 0.62 eV (5% of ωB97M-V's).", "of_which_eV": {"zero-point": -0.02, "spin–orbit": -0.51}, "dissociation_energy_of_CoI2⁺_into_these_in_ωB97M-V_eV": 3.38}, {"dissociative attachment": "e⁻ + CoI2 → CoI⁻ + I", "eV": {"ωB97M-V": 1.3, "PBE0-D3(BJ)": 1.45, "r²SCAN-D4": 1.41, "B2GP-PLYP-D3(BJ)": 1.61, "CCSD(T)": 1.45}, "agreement": "They agree on its sign, and span 0.31 eV (24% of ωB97M-V's).", "of_which_eV": {"zero-point": -0.03, "spin–orbit": -0.28}, "dissociation_energy_of_CoI2⁻_into_these_in_ωB97M-V_eV": 4.22}, {"dissociative attachment": "e⁻ + CoI2 → CoI + I⁻", "eV": {"ωB97M-V": -0.18, "PBE0-D3(BJ)": 0.03, "r²SCAN-D4": 0.1, "B2GP-PLYP-D3(BJ)": -0.31, "CCSD(T)": 0.05}, "agreement": "They disagree on its sign, and span 0.41 eV (228% of ωB97M-V's).", "of_which_eV": {"zero-point": -0.02, "spin–orbit": 0.01}, "dissociation_energy_of_CoI2⁻_into_these_in_ωB97M-V_eV": 2.74}, {"ion pair": "e⁻ + CoI2 → CoI⁺ + I⁻ + e⁻", "eV": {"ωB97M-V": 8.21, "PBE0-D3(BJ)": 8.15, "r²SCAN-D4": 8.2, "B2GP-PLYP-D3(BJ)": 8.31, "CCSD(T)": 8.31}, "agreement": "They agree on its sign, and span 0.16 eV (2% of ωB97M-V's).", "of_which_eV": {"zero-point": -0.02, "spin–orbit": -0.02}}]}], "notes": ["In ωB97M-V the lowest dissociative ionisation here is e⁻ + CoI2 → CoI⁺ + I + 2 e⁻, at 11.13 eV. It's the lowest in the other methods too.", "In ωB97M-V the lowest dissociative attachment here is e⁻ + CoI2 → CoI + I⁻, at -0.18 eV. It's the lowest in the other methods too."]}, "structures": [{"species": "CoI2", "spin": "quartet", "⟨S²⟩_in_ωB97M-V": 3.76, "in_ωB97X-D3(BJ)": {"parts": [{"part": "Co", "count": 1, "Hirshfeld_charge_e": 0.31, "Hirshfeld_spin": 2.65}, {"part": "I", "count": 2, "distances_Å": {"Co–I": 2.404}, "Hirshfeld_charge_e": -0.15, "Hirshfeld_spin": 0.18}], "angles_degrees": {"I–Co–I": [180]}, "zero_point_energy_eV": 0.039, "harmonic_wavenumbers_cm⁻¹": "51 53 162 364", "atoms_Å": "Co 0.000 0.000 0.000; I 2.249 -0.203 0.825; I -2.249 0.203 -0.825"}}, {"species": "CoI2⁺", "spin": "quintet", "⟨S²⟩_in_ωB97M-V": 6.03, "spins_relaxed": ["singlet", "triplet", "quintet", "septet"], "electronic_energies_of_other_low_spins_over_this_one_eV": {"triplet": {"ωB97M-V": -0.15, "PBE0-D3(BJ)": 0.12, "r²SCAN-D4": 0.55, "B2GP-PLYP-D3(BJ)": 0.54, "note": "This is a mixture of spins (⟨S²⟩ is 2.70 in ωB97M-V), so the pure triplet's gap may differ much."}}, "starts_relaxed": {"by the learned potential": 52, "by DFT": 15}, "in_ωB97X-D3(BJ)": {"parts": [{"part": "Co", "count": 1, "Hirshfeld_charge_e": 0.41, "Hirshfeld_spin": 2.58}, {"part": "I", "count": 2, "distances_Å": {"Co–I": 2.404}, "Hirshfeld_charge_e": 0.29, "Hirshfeld_spin": 0.71}], "angles_degrees": {"I–Co–I": [180]}, "zero_point_energy_eV": 0.031, "harmonic_wavenumbers_cm⁻¹": "35 37 150 273", "atoms_Å": "Co 0.000 0.000 0.000; I 2.243 -0.242 0.830; I -2.242 0.237 -0.831"}}, {"species": "CoI2⁻", "spin": "triplet", "⟨S²⟩_in_ωB97M-V": 2.02, "spins_relaxed": ["singlet", "triplet", "quintet"], "starts_relaxed": {"by the learned potential": 24, "by DFT": 12}, "in_ωB97X-D3(BJ)": {"parts": [{"part": "Co", "count": 1, "Hirshfeld_charge_e": -0.11, "Hirshfeld_spin": 1.94}, {"part": "I", "count": 2, "distances_Å": {"Co–I": 2.482}, "Hirshfeld_charge_e": -0.45, "Hirshfeld_spin": 0.03}], "angles_degrees": {"I–Co–I": [180]}, "zero_point_energy_eV": 0.035, "harmonic_wavenumbers_cm⁻¹": "65 68 134 293", "atoms_Å": "Co 0.000 0.000 0.000; I 2.114 0.999 -0.831; I -2.113 -1.009 0.823"}}], "notes_on_the_results": {"doubts": ["The spin–orbit shift, which is only rough for a transition metal's ions, is 0.51 eV for e⁻ + CoI2 → CoI + I⁺ + 2 e⁻ (and over 0.3 eV for 1 more threshold).", "The methods disagree on the spin of CoI2⁺: the triplet is lower in ωB97M-V, by up to 0.15 eV. The relaxed CoI2⁺ is taken as the quintet in every method.", "In PBE0-D3(BJ) and r²SCAN-D4, CoI⁺ slid away from the electronic state that it started in.", "The methods disagree on the spin of CoI⁻: the doublet is lower in B2GP-PLYP-D3(BJ), by up to 0.13 eV. The relaxed CoI⁻ is taken as the quartet in every method."]}, "run_times": ["ωB97X-D3(BJ) relaxations of a neutral species, with its vibrations, and its single points in four functionals and with spin–orbit coupling, and its ions at that structure, its Hartree–Fock orbitals and its dipole in small fields, in PySCF, 3 runs (1 to 3 atoms): 43 to 819 s each on 4 vCPUs (AMD EPYC).", "CCSD(T) in a quadruple-zeta basis, in PySCF, 9 runs (2 to 3 atoms): 92 to 690 s each on 8 vCPUs (AMD EPYC).", "search over the ions' shapes, conformers and spins, with the learned potential OrbMol-v2 (3 atoms): 22 s on 4 vCPUs (AMD EPYC).", "ωB97X-D3(BJ) relaxations of a cation, with its vibrations, and its single points in four functionals and with spin–orbit coupling, in PySCF, 3 runs (1 to 3 atoms): 61 to 1,326 s each on 4 vCPUs (AMD EPYC).", "ωB97X-D3(BJ) relaxations of an anion, with its vibrations, and its single points in four functionals and with spin–orbit coupling, in PySCF, 3 runs (1 to 3 atoms): 39 to 855 s each on 4 vCPUs (AMD EPYC).", "CCSD(T) in a quadruple-zeta basis, in PySCF, 3 runs (1 atoms): 11 to 45 s each on 4 vCPUs (AMD EPYC)."]}